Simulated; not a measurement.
{"formula": "C28H34", "space_group": "P-1", "property": "effective masses", "method": {"name": "r²SCAN+rVV10 without spin–orbit coupling or phonons, as the bare bands' conductivity masses, averaged over each edge's carriers at 300 K", "program": "The DFT code and BoltzTraP2 26.3.1"}, "notes": ["A carrier's mass is the harmonic mean over directions.", "The distance to the next band is the least at one k-point, among the states within 0.1 eV of the edge.", "Values are capped at 50 mₑ. A heavier mass is only rough, and the interpolation's noise can make it far too light.", "Coordinates of k are in the reciprocal axes of the conventional cell.", "The remaining notes are on the crystal's structure and ground state.", "In a crystal of molecules, the gap in r²SCAN+rVV10 was typically 35 to 45% narrower than by G₀W₀ in our tests."], "structure": {"cell": {"a": 6.446, "b": 6.837, "c": 12.299, "alpha": 93.72, "beta": 93.23, "gamma": 104.75}, "sites": [["C", "2i", 0.0185, 0.3087, 0.4652], ["C", "2i", 0.0911, 0.1642, 0.7964], ["C", "2i", 0.1014, 0.5657, 0.2019], ["C", "2i", 0.1205, 0.7855, 0.1775], ["C", "2i", 0.1518, 0.8084, 0.0549], ["C", "2i", 0.1745, 0.6404, 0.5607], ["C", "2i", 0.1893, 0.4463, 0.5245], ["C", "2i", 0.3051, 0.9326, 0.2472], ["C", "2i", 0.3536, 0.7851, 0.6257], ["C", "2i", 0.3472, 0.7486, 0.0136], ["C", "2i", 0.3482, 0.1411, 0.2358], ["C", "2i", 0.3975, 0.9928, 0.6135], ["C", "2i", 0.4353, 0.8694, 0.3246], ["C", "2i", 0.4855, 0.7205, 0.7023], ["H", "2i", 0.0325, 0.5348, 0.8492], ["H", "2i", 0.0049, 0.7163, 0.0088], ["H", "2i", 0.0378, 0.1625, 0.4344], ["H", "2i", 0.0929, 0.0102, 0.8147], ["H", "2i", 0.0701, 0.5427, 0.287], ["H", "2i", 0.117, 0.1779, 0.71], ["H", "2i", 0.162, 0.9658, 0.0383], ["H", "2i", 0.2267, 0.2701, 0.8441], ["H", "2i", 0.2474, 0.5195, 0.1856], ["H", "2i", 0.2508, 0.1967, 0.1765], ["H", "2i", 0.3021, 0.0467, 0.5526], ["H", "2i", 0.3389, 0.4044, 0.5408], ["H", "2i", 0.3335, 0.5865, 0.0171], ["H", "2i", 0.3671, 0.7829, 0.9287], ["H", "2i", 0.4051, 0.7101, 0.3385], ["H", "2i", 0.453, 0.5604, 0.7156], ["H", "2i", 0.4944, 0.8319, 0.0619]], "relaxed_in": "r²SCAN+rVV10", "starting_structure": "a measured one from the Crystallography Open Database"}, "values": {"electron_mass_mₑ": 7.1, "electron_masses_by_direction_mₑ": {"at 8° from a": 2.9, "at 10° from the normal to the ac plane": 14, "normal to the ab plane": "over 50"}, "electron_density_of_states_mass_mₑ": 7.7, "effective_density_of_conduction_states_at_300_K_per_cm3": 5.4e+20, "conduction_bottom_at": "zone-boundary point k = (0.5, 0, 0)", "distance_to_the_next_conduction_band_eV": 0.49, "hole_mass_mₑ": 5.0, "hole_masses_by_direction_mₑ": {"along [110]": 1.8, "at 5° from [1−10]": 26, "normal to the ab plane": "over 50"}, "hole_density_of_states_mass_mₑ": 6.3, "effective_density_of_valence_states_at_300_K_per_cm3": 4e+20, "valence_top_at": "zone-boundary point k = (0, 0.5, −0.5)", "distance_to_the_next_valence_band_eV": 0.65}, "ground_state": {"method": "r²SCAN+rVV10", "program": "dft", "energy_above_hull_meV_per_atom": 93, "magnetic_order": "none"}, "notes_on_the_results": {"notes": ["Electrons, whose edge lies at the zone-boundary point k = (0.5, 0, 0): 2.93 mₑ at 8° from a, 14.0 at 10° from the normal to the ac plane and 140 normal to the ab plane, with a harmonic mean of 7.15. Their density-of-states mass, with all bands and valleys, is 7.69 mₑ. At the edge's own wavevector, the next band lies 0.64 eV higher. Among the states within 0.1 eV of the edge, that vertical distance falls to about 0.49 eV.", "Holes, whose edge lies at the zone-boundary point k = (0, 0.5, −0.5): 1.81 mₑ along [110], 25.7 at 5° from [1−10] and 140 normal to the ab plane, with a harmonic mean of 5.00. Their density-of-states mass, with all bands and valleys, is 6.29 mₑ. At the edge's own wavevector, the next band lies 0.87 eV lower. Among the states within 0.1 eV of the edge, that vertical distance falls to about 0.65 eV.", "The remaining notes are on the crystal's structure and ground state.", "Its volume ends 6% smaller than in the measured structure from which it began. The calculation leaves out thermal and zero-point expansion."], "on_the_method": {"known_error": "We have no test on crystals of molecules or on bands as narrow as its electrons' and holes', whose masses depend strongly on the functional, and whose real carriers often hop as small polarons."}}, "run_times": {"this_property": ["r²SCAN+rVV10 single point with band energies, 4 runs (62 atoms, 18 k-points): from 14 s (bands at 61 k-points) to 40 s (bands at 320 k-points) on 16 vCPUs (AMD EPYC), summing to 2.0 min.", "BoltzTraP2, band interpolation and Boltzmann transport (62 atoms, 2 bands, 315 irreducible k-points): 2 s on 4 vCPUs (Intel Xeon).", "Together these used 33 vCPU-minutes."]}}